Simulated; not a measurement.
{"formula": "AcPuN2Br", "space_group": "P2_1/m", "property": "electric field gradients and quadrupole couplings", "method": {"name": "r²SCAN", "program": "dft", "known_error": "In our tests on 74 crystals, none a known magnet or with a U, 83 quadrupole couplings lay typically 10% from the measured ones, but small ones can be far off, and in four salts with nearly degenerate d orbitals Fe's Mössbauer splittings were mostly 1.6 to 3 times too large."}, "notes": ["The gradients are for atoms at rest. Vzz is the tensor's principal value of largest size. A coupling is the size of eQVzz/h, for the isotope's tabulated quadrupole moment Q (Stone, IAEA, INDC(NDS)-0833, 2021). A site's number counts its element's sites in the structure's order.", "Spin–orbit coupling is left out, which can move the gradients at and beside Pu. In our tests it moved some heavy elements' by next to nothing, and Bi's in Bi₂Se₃ by over half.", "We haven't compared a gradient at Ac with measurement, so the known error doesn't cover it.", "The gradients are those of the magnetic state, whose order, uneven filling of the orbitals or slight distortion can give a site a gradient or an asymmetry that the structure's symmetry forbids. Where it makes a site's atoms differ, the largest is given. An NQR line leaves out the hyperfine field of that order, which would split it.", "The remaining notes are on the crystal's structure and ground state.", "A partly filled 5f shell has several states in r²SCAN, and a calculation can end in one that is up to 0.1 eV per atom above the lowest, with another gap and another ranking of the magnetic orders.", "r²SCAN puts the filled 5f levels of plutonium too high and the empty ones too low, so the real gap may be much wider than r²SCAN's, as it was by 1.5 to 2 eV in our tests of three dioxides.", "With spin–orbit coupling a gap in r²SCAN is usually too narrow, so it needn't be nearer the real one than the gap without.", "r²SCAN can choose the wrong magnetic order, or give one to a crystal that really has none."], "caution": "Some of these results are doubtful; see the notes after them.", "structure": {"cell": {"a": 7.606, "b": 4.279, "c": 8.014, "beta": 110.73}, "sites": [["Ac", "2e", 0.1717, 0.25, 0.4315], ["Pu", "2e", 0.1418, 0.25, 0.9297], ["N", "2e", 0.0002, 0.25, 0.6468], ["N", "2e", 0.9498, 0.25, 0.0817], ["Br", "2e", 0.5257, 0.25, 0.2624]], "relaxed_in": "r²SCAN", "starting_structure": "a calculated one from the Alexandria database"}, "values": {"sites": {"Ac": {"Vzz_1e21_V_per_m2": 17.8, "asymmetry": 0.82}, "Pu": {"Vzz_1e21_V_per_m2": null}, "N1": {"Vzz_1e21_V_per_m2": 1.75, "asymmetry": 0.82, "isotope": "14N", "quadrupole_coupling_size_MHz": 0.865, "highest_NQR_line_MHz": 0.826}, "N2": {"Vzz_1e21_V_per_m2": 1.77, "asymmetry": 0.18, "isotope": "14N", "quadrupole_coupling_size_MHz": 0.875, "highest_NQR_line_MHz": 0.696}, "Br": {"Vzz_1e21_V_per_m2": 3.63, "asymmetry": 0.76, "Vzz_axis": "at 17° to its shortest bond (to Pu)", "isotope": "79Br", "quadrupole_coupling_size_MHz": 27.1, "highest_NQR_line_MHz": 14.8}}}, "ground_state": {"method": "r²SCAN", "program": "dft", "energy_above_hull_meV_per_atom": 9, "magnetic_order": "antiferromagnetic", "kind_of_order_is_decided_in_this_method": false}, "notes_on_the_results": {"notes": ["In 10²¹ V/m², Vzz comes out as +52.2 (asymmetry 0.77) at Pu. That isn't given as a value, since the f shell may be partly filled, and this calculation can't be relied on for which of its orbitals are filled.", "By Löwdin's projections, Br's p orbital along the axis of Vzz holds 1.75 electrons, and the two across it 1.80 each on average. These counts move charge from anions to cations, so they compare only between sites with like neighbours, and to about 0.03 electron. In our tests an imbalance of under 0.2 electron followed the gradient poorly.", "Where the asymmetry is near 1, Vzz's sign and axis say little.", "The remaining notes are on the crystal's structure and ground state.", "The ground state's moments on plutonium are the spins alone, without the orbital moments that spin–orbit coupling brings. The real moments on plutonium, and their order, may be quite different, or they may vanish.", "The magnetic order is undecided, since the lowest states are too close to rank with confidence."]}, "run_times": {"this_property": ["r²SCAN single point with electric field gradients (20 atoms, 100 k-points, spin-polarised): 54 s on 16 vCPUs (Intel Xeon).", "r²SCAN single point (20 atoms, 100 k-points, spin-polarised): 73 s on 16 vCPUs (Intel Xeon).", "Together these used 34 vCPU-minutes."]}}